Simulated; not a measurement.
{"formula": "LiBaB3S6", "space_group": "Cc", "property": "Raman spectrum", "method": {"name": "harmonic modes at Γ, from force constants, Born charges and Raman tensors by perturbation theory in r²SCAN, with Placzek's formula for a powder's areas at 532 nm and 300 K, off resonance", "program": "The DFT code, with our own scripts for the modes, their symmetries and their areas", "known_error": "In our tests on 40 insulators, half of 110 measured Raman lines were met within 1.4%, and nine in ten within 7%; the line of largest area was the one that is measured strongest in 8 of 10 crystals (whose spectra we took from memory), and no efficiency was set against a measured one."}, "notes": ["Strongest means of largest area. Widths aren't calculated, and a narrow line may stand taller.", "Only a few kinds of bond are examined in naming a mode's motion, so it may also stretch others.", "Stability away from Γ wasn't calculated.", "The remaining notes are on the crystal's structure and ground state.", "The gap in r²SCAN is typically 20 to 30% too narrow, by our tests."], "caution": "Some of these results are doubtful; see the notes after them.", "structure": {"cell": {"a": 15.182, "b": 8.879, "c": 8.284, "beta": 117.45}, "sites": [["Li", "4a", 0, 0.1007, 0], ["Ba", "4a", 0.1577, 0.379, 0.4544], ["B", "4a", 0.1973, 0.042, 0.8814], ["B", "4a", 0.3281, 0.315, 0.9048], ["B", "4a", 0.417, 0.0003, 0.98], ["S", "4a", 0.0209, 0.3819, 0.0247], ["S", "4a", 0.0822, 0.0375, 0.3443], ["S", "4a", 0.2061, 0.2466, 0.8654], ["S", "4a", 0.2982, 0.0888, 0.4245], ["S", "4a", 0.3279, 0.4921, 0.3475], ["S", "4a", 0.4404, 0.202, 0.9879]], "relaxed_in": "r²SCAN", "starting_structure": "a measured one from the Crystallography Open Database"}, "values": {"lines_allowed_by_symmetry": 63, "strongest_line_cm-1": 73, "strongest_line_percent_of_area": 11, "strongest_line_efficiency_1e-9_per_cm_per_sr": 100, "total_efficiency_1e-9_per_cm_per_sr": 950, "lines": [{"frequency_cm-1": 35, "symmetry": "A″", "area_percent_of_strongest": null, "kinetic_energy_and_motion": "Ba 49%, S 44%"}, {"frequency_cm-1": 47, "symmetry": "A′", "area_percent_of_strongest": null, "kinetic_energy_and_motion": "S 78%, Ba 18%"}, {"frequency_cm-1": 49, "symmetry": "A′", "area_percent_of_strongest": null, "kinetic_energy_and_motion": "S 55%, Ba 36%"}, {"frequency_cm-1": 50, "symmetry": "A″", "area_percent_of_strongest": null, "kinetic_energy_and_motion": "S 91%; bends B₃S₆ groups"}, {"frequency_cm-1": 68, "symmetry": "A″", "area_percent_of_strongest": 4, "kinetic_energy_and_motion": "Ba 51%, S 43%"}, {"frequency_cm-1": 73, "symmetry": "A′", "area_percent_of_strongest": 100, "kinetic_energy_and_motion": "S 84%"}, {"frequency_cm-1": 74, "symmetry": "A″", "area_percent_of_strongest": 9, "kinetic_energy_and_motion": "S 77%, Ba 17%"}, {"frequency_cm-1": 81, "symmetry": "A′", "area_percent_of_strongest": 58, "kinetic_energy_and_motion": "S 66%, Ba 21%"}, {"frequency_cm-1": 83, "symmetry": "A″", "area_percent_of_strongest": 33, "kinetic_energy_and_motion": "S 61%, Ba 32%"}, {"frequency_cm-1": 87, "symmetry": "A′", "area_percent_of_strongest": 26, "kinetic_energy_and_motion": "S 47%, Ba 44%"}, {"frequency_cm-1": 93, "symmetry": "A′", "area_percent_of_strongest": 11, "kinetic_energy_and_motion": "Ba 48%, S 44%"}, {"frequency_cm-1": 94, "symmetry": "A″", "area_percent_of_strongest": 20, "kinetic_energy_and_motion": "Ba 52%, S 41%"}, {"frequency_cm-1": 110, "symmetry": "A′", "area_percent_of_strongest": 50, "kinetic_energy_and_motion": "S 77%, Ba 17%; turns B₃S₆ groups"}, {"frequency_cm-1": 110, "symmetry": "A″", "area_percent_of_strongest": 23, "kinetic_energy_and_motion": "S 74%, Ba 17%"}, {"frequency_cm-1": 114, "symmetry": "A′", "area_percent_of_strongest": 13, "kinetic_energy_and_motion": "S 91%; bends B₃S₆ groups"}, {"frequency_cm-1": 120, "symmetry": "A″", "area_percent_of_strongest": 10, "kinetic_energy_and_motion": "S 77%; turns B₃S₆ groups"}, {"frequency_cm-1": 130, "symmetry": "A′", "area_percent_of_strongest": 16, "kinetic_energy_and_motion": "S 88%; turns B₃S₆ groups"}, {"frequency_cm-1": 135, "symmetry": "A″", "area_percent_of_strongest": 9, "kinetic_energy_and_motion": "S 82%"}, {"frequency_cm-1": 141, "symmetry": "A″", "area_percent_of_strongest": 64, "kinetic_energy_and_motion": "S 89%; turns B₃S₆ groups"}, {"frequency_cm-1": 145, "symmetry": "A′", "area_percent_of_strongest": 36, "kinetic_energy_and_motion": "S 80%, Ba 17%"}, {"frequency_cm-1": 153, "symmetry": "A″", "area_percent_of_strongest": 17, "kinetic_energy_and_motion": "S 90%"}, {"frequency_cm-1": 200, "symmetry": "A″", "area_percent_of_strongest": "<1", "kinetic_energy_and_motion": "S 81%, Li 15%; bends B₃S₆ groups"}, {"frequency_cm-1": 201, "symmetry": "A′", "area_percent_of_strongest": 13, "kinetic_energy_and_motion": "S 84%; bends B₃S₆ groups"}, {"frequency_cm-1": 206, "symmetry": "A′", "area_percent_of_strongest": 4, "kinetic_energy_and_motion": "S 83%; bends B₃S₆ groups"}, {"frequency_cm-1": 207, "symmetry": "A″", "area_percent_of_strongest": 14, "kinetic_energy_and_motion": "S 84%; bends B₃S₆ groups"}, {"frequency_cm-1": 224, "symmetry": "A′", "area_percent_of_strongest": "<1", "kinetic_energy_and_motion": "Li 66%, S 29%"}, {"frequency_cm-1": 236, "symmetry": "A″", "area_percent_of_strongest": 4, "kinetic_energy_and_motion": "Li 75%, S 21%"}, {"frequency_cm-1": 244, "symmetry": "A′", "area_percent_of_strongest": 33, "kinetic_energy_and_motion": "S 82%; bends B₃S₆ groups"}, {"frequency_cm-1": 245, "symmetry": "A″", "area_percent_of_strongest": 38, "kinetic_energy_and_motion": "S 83%; bends B₃S₆ groups"}, {"frequency_cm-1": 247, "symmetry": "A″", "area_percent_of_strongest": 21, "kinetic_energy_and_motion": "S 77%; bends B₃S₆ groups"}, {"frequency_cm-1": 248, "symmetry": "A′", "area_percent_of_strongest": 22, "kinetic_energy_and_motion": "S 77%; bends B₃S₆ groups"}, {"frequency_cm-1": 292, "symmetry": "A″", "area_percent_of_strongest": 2, "kinetic_energy_and_motion": "S 85%; bends B₃S₆ groups"}, {"frequency_cm-1": 295, "symmetry": "A′", "area_percent_of_strongest": 8, "kinetic_energy_and_motion": "S 83%; bends B₃S₆ groups"}, {"frequency_cm-1": 315, "symmetry": "A″", "area_percent_of_strongest": 1, "kinetic_energy_and_motion": "Li 80%, S 19%"}, {"frequency_cm-1": 317, "symmetry": "A′", "area_percent_of_strongest": 9, "kinetic_energy_and_motion": "Li 75%, S 21%"}, {"frequency_cm-1": 322, "symmetry": "A′", "area_percent_of_strongest": 99, "kinetic_energy_and_motion": "S 84%; bends B₃S₆ groups"}, {"frequency_cm-1": 322, "symmetry": "A″", "area_percent_of_strongest": 23, "kinetic_energy_and_motion": "S 78%; bends B₃S₆ groups"}, {"frequency_cm-1": 347, "symmetry": "A″", "area_percent_of_strongest": 1, "kinetic_energy_and_motion": "Li 76%, S 23%"}, {"frequency_cm-1": 349, "symmetry": "A′", "area_percent_of_strongest": "<1", "kinetic_energy_and_motion": "Li 81%, S 18%"}, {"frequency_cm-1": 399, "symmetry": "A′", "area_percent_of_strongest": 2, "kinetic_energy_and_motion": "B 84%, S 16%; bends B₃S₆ groups"}, {"frequency_cm-1": 405, "symmetry": "A″", "area_percent_of_strongest": "<1", "kinetic_energy_and_motion": "B 83%, S 17%; bends B₃S₆ groups"}, {"frequency_cm-1": 422, "symmetry": "A″", "area_percent_of_strongest": 1, "kinetic_energy_and_motion": "S 70%, B 30%; bends B₃S₆ groups"}, {"frequency_cm-1": 423, "symmetry": "A′", "area_percent_of_strongest": 25, "kinetic_energy_and_motion": "S 61%, B 38%; bends B₃S₆ groups"}, {"frequency_cm-1": 429, "symmetry": "A′", "area_percent_of_strongest": 2, "kinetic_energy_and_motion": "B 80%, S 19%; bends B₃S₆ groups"}, {"frequency_cm-1": 433, "symmetry": "A″", "area_percent_of_strongest": "<1", "kinetic_energy_and_motion": "B 91%; bends B₃S₆ groups"}, {"frequency_cm-1": 447, "symmetry": "A″", "area_percent_of_strongest": "<1", "kinetic_energy_and_motion": "B 65%, S 35%; bends B₃S₆ groups"}, {"frequency_cm-1": 448, "symmetry": "A′", "area_percent_of_strongest": 13, "kinetic_energy_and_motion": "B 65%, S 34%; bends B₃S₆ groups"}, {"frequency_cm-1": 480, "symmetry": "A″", "area_percent_of_strongest": 2, "kinetic_energy_and_motion": "S 98%; stretches B–S"}, {"frequency_cm-1": 481, "symmetry": "A′", "area_percent_of_strongest": "<1", "kinetic_energy_and_motion": "S 98%; stretches B–S"}, {"frequency_cm-1": 482, "symmetry": "A″", "area_percent_of_strongest": "<1", "kinetic_energy_and_motion": "S 98%; stretches B–S"}, {"frequency_cm-1": 483, "symmetry": "A′", "area_percent_of_strongest": 1, "kinetic_energy_and_motion": "S 98%; stretches B–S"}, {"frequency_cm-1": 806, "symmetry": "A″", "area_percent_of_strongest": "<1", "kinetic_energy_and_motion": "B 77%, S 23%; stretches B–S antisymmetrically"}, {"frequency_cm-1": 806, "symmetry": "A′", "area_percent_of_strongest": 1, "kinetic_energy_and_motion": "B 77%, S 23%; stretches B–S antisymmetrically"}, {"frequency_cm-1": 872, "symmetry": "A′", "area_percent_of_strongest": 4, "kinetic_energy_and_motion": "B 83%, S 17%; stretches B–S"}, {"frequency_cm-1": 873, "symmetry": "A″", "area_percent_of_strongest": 4, "kinetic_energy_and_motion": "B 82%, S 18%; stretches B–S"}, {"frequency_cm-1": 883, "symmetry": "A″", "area_percent_of_strongest": 5, "kinetic_energy_and_motion": "B 82%, S 18%; stretches B–S"}, {"frequency_cm-1": 886, "symmetry": "A′", "area_percent_of_strongest": 5, "kinetic_energy_and_motion": "B 82%, S 18%; stretches B–S"}, {"frequency_cm-1": 911, "symmetry": "A′", "area_percent_of_strongest": 9, "kinetic_energy_and_motion": "B 86%; stretches B–S"}, {"frequency_cm-1": 914, "symmetry": "A″", "area_percent_of_strongest": 5, "kinetic_energy_and_motion": "B 86%; stretches B–S"}, {"frequency_cm-1": 924, "symmetry": "A″", "area_percent_of_strongest": 1, "kinetic_energy_and_motion": "B 86%; stretches B–S"}, {"frequency_cm-1": 929, "symmetry": "A′", "area_percent_of_strongest": 11, "kinetic_energy_and_motion": "B 86%; stretches B–S"}, {"frequency_cm-1": 938, "symmetry": "A″", "area_percent_of_strongest": 8, "kinetic_energy_and_motion": "B 87%; stretches B–S"}, {"frequency_cm-1": 945, "symmetry": "A′", "area_percent_of_strongest": 19, "kinetic_energy_and_motion": "B 87%; stretches B–S"}], "optical_modes_by_where_symmetry_allows_them": {"Raman and infrared": "31A′ + 32A″"}, "mean_electronic_permittivity": 3.98}, "ground_state": {"method": "r²SCAN", "program": "dft", "energy_above_hull_meV_per_atom": 0, "magnetic_order": "none"}, "notes_on_the_results": {"notes": ["Its lines under 50 cm⁻¹ aren't counted among the strongest, in the shares or in the efficiencies. They lie close to the laser's own line, and their areas go nearly as the inverse square of an unsure frequency. As calculated, and in percent of the strongest line above 50 cm⁻¹, those areas are 16 at 35, 36 at 47, 9 at 49 and 127 at 50 cm⁻¹.", "The line at 322 cm⁻¹ is 99% as strong as the strongest, so a small error could make them change places.", "In the vibration at 73 cm⁻¹, with the largest move of an atom taken as 0.1 Å, the first-order changes of length include −0.01 to +0.06 Å for Ba–S (3.19 to 3.55 Å long, and changing most at 3.51).", "For the three strongest lines above 50 cm⁻¹, the sites with at least 15% of the kinetic energy are: S6 (72%) in the A′ line at 73 cm⁻¹; S1 (30%), S5 (25%) and S2 (23%) in the A′ line at 322 cm⁻¹; S5 (49%) and S1 (31%) in the A″ line at 141 cm⁻¹. An element's sites are numbered in the structure's order.", "Polar modes are given at their transverse frequencies, with only the Raman area that is scattered within about 15 cm⁻¹ of those. Their longitudinal and oblique waves scatter at other frequencies, up to 957 cm⁻¹, and are left out of the lines, the total and the shares."]}, "run_times": {"this_property": ["r²SCAN DFPT Γ-point phonons, permittivity and Born charges with their ground state (22 atoms, 24 k-points, further k-points of its own for the field's response): 62 s on 16 vCPUs (AMD EPYC).", "r²SCAN DFPT Raman tensors and χ⁽²⁾ with their ground state (22 atoms, 2×2×2 k-mesh, 3×3×3 k-mesh for the density and further k-points of its own for the field's response): 2.2 min on 16 vCPUs (AMD EPYC).", "Together these used 51 vCPU-minutes."]}}